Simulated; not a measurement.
{"step": "SiH3* → SiH2* + H*", "face": "Rh(111)", "about": "Part of a network of reactions for the thermal atomic layer deposition of Rh on itself. The slab was cut from the crystal at rev-vdW-DF2's lattice (a = 3.811 Å), and is 6.6 Å thick, with its lowest 50% of atoms held. In rev-vdW-DF2's tests of this slab with Cl, CO and an adatom, a finer k-mesh than the energies' moved an energy of adsorption by up to 0.01 eV (0.6%), a wider cell (where the site was the same) by 0.04 eV (2.1%), and more held layers by 0.06 eV (3.0%), where the percentages are of those energies' mean size. The clean slab has no moment in rev-vdW-DF2, but r²SCAN+rVV10 has a magnetic state that is 3 meV an atom lower, which isn't used.", "method": "Plane-wave PAW DFT in our DFT code. rev-vdW-DF2 made the structures and vibrations, from starts that learned potentials proposed, and r²SCAN+rVV10, optB88-vdW and RPBE are single points on those structures. optB88-vdW is close kin to rev-vdW-DF2, so their agreement shows little, and RPBE has no dispersion, so it binds large fragments too weakly. A star marks what is adsorbed. Each fragment is alone in its cell on a clean face, where a film that grows is crowded and rough. Energies are electronic, with no zero-point energy unless they say so. The slab is Rh64, with its lowest 32 atoms held, in a cell of 1.01 nm² by 22.5 Å, with a dipole correction. Its k-mesh is 2×2 shifted for structures and 3×3 shifted for energies, which are extrapolated from a Gaussian smearing of 0.2 eV. Each energy had a search for lower electronic states. rev-vdW-DF2's also tested for a magnet, and the other methods have spin only where it found one. Wavenumbers are with the slab held still, so by the reduced mass the stretch of a bond to one of its atoms is too low, by up to about half where that atom is much the lighter. Reactants and products are each at their lowest found, and apart, from runs that aren't among those timed here. Atoms count as bonded within 1.22 times the sum of their covalent radii plus 0.1 Å, and hollows of different stacking aren't told apart.", "search": "The learned potential PET-MAD began 18 scans and 40 guesses with the bonds half made, and refined the lowest, which it also tried at 24 other places. Another learned potential climbed from 32 copies of the lowest tops. DFT tried 2 of the lowest paths, and a lower one may exist. Moves between sites and conformers are taken to be faster than the step. One calculator jumped between all these structures, which is the likely cause of any warning on its trajectory's energy.", "known_errors": ["Against 15 barriers of small molecules on Ru, Rh, Ir and NiAl, derived from measurements (three are those of functionals that match molecular beams, one of them RPBE), the mean absolute error was 0.41 eV (46% of the mean size) in rev-vdW-DF2, 0.50 (55%) in r²SCAN+rVV10, 0.35 (39%) in optB88-vdW and 0.16 (18%) in RPBE. On average rev-vdW-DF2 put the 7 from the gas 0.56 eV (77%) too low, the 5 splittings on the surface 0.29 eV (31%) too low and the 3 recombinations 0.28 eV (22%) too high. In rev-vdW-DF2, 29 differences between them of over 0.2 eV (0.87 on average) were 58% off, and 86% had the right sign. So rev-vdW-DF2 missed our pass mark (0.2 eV and 25%, with differences under 50% off and 85% right in sign). RPBE met it. Trends between faces are barely tested. No measured case had a halogen, a precursor or a large ligand, or was on Mo or a silicide.", "A random 162 steps were searched again on PET-MAD alone, about three times as hard and from another seed. In rev-vdW-DF2 its top was over 0.1 eV lower (about 14% of a typical barrier) in 24, and that much higher in 11. Only 10 of the lower ones were converged saddles that lead to the products, and those were at most 0.5 eV lower.", "As a test of the program alone, VASP made r²SCAN+rVV10 single points on the same structures for 1099 steps of smaller fragments without spin. Its barriers differed from our DFT code's by a mean 0.004 eV (0.6% of their mean size), and by at most 0.03."], "outcome": "On the lowest proposed path DFT found no saddle, and its start relaxed straight to the products. The top is no stationary point: DFT relaxed it with its reacting coordinates held where PET-MAD's path was highest, and with springs on any other bond within the adsorbate that was about to part.", "rates": {"about": "By transition-state theory, at kT/h over the highest in free energy of the top and the two sides, with no tunnelling, diffusion or count of equivalent paths. Where two fragments meet, a constant is per site, and is to be multiplied by both coverages. The adsorbate's atoms vibrate harmonically on a rigid slab, with imaginary modes and those under 50 cm⁻¹ raised to that, which understates the entropy of what is loosely bound.", "°C": [200, 300, 400], "backward": {"rev-vdW-DF2_zero_point_change_to_the_top_eV": 0.03, "rev-vdW-DF2_prefactor_over_the_top_at_300_°C_per_s": "1.5e+12", "log10_rate_constant_per_s": {"rev-vdW-DF2": [5.0, 6.3, 7.1], "r²SCAN+rVV10": [5.3, 6.4, 7.3], "optB88-vdW": [5.3, 6.5, 7.3], "RPBE": [5.3, 6.5, 7.3], "range": [0.3, 0.2, 0.2], "range_without_RPBE": [0.3, 0.2, 0.2]}}}, "in_rev-vdW-DF2": {"apart": {"H*": "H to 3 Rh", "SiH2*": "Si to 3 Rh; H to 1 Rh (×2)"}, "along_the_path": {"top": {"eV_against_the_top_on_the_structures_mesh": 0.0, "parting_Si1–H3_Å": 1.68, "bonded": "Si to 3 Rh; H to 1 Rh (×2)"}, "after": {"eV_against_the_top_on_the_structures_mesh": -1.42, "parting_Si1–H3_Å": 3.26, "bonded": "Si to 3 Rh; H to 3 Rh (×3)"}}, "at_the_top": {"bonds_to_the_slab_Å": {"Si1–Rh(s)": [2.32, 2.32, 2.35], "H2–Rh(s)": [1.76], "H3–Rh(s)": [1.75]}, "own_bonds_Å": {"Si1–H2": 1.65, "Si1–H3": 1.68, "Si1–H4": 1.55}, "bader_charge_e": 0.53, "bader_charges_e": {"Si1": 1.8, "H2": -0.4, "H3": -0.38, "H4": -0.49}, "work_function_eV": {"clean": 5.43, "with_it": 5.05}, "d_band_centre_of_the_bonded_atoms_when_clean_eV": -1.77, "largest_move_of_a_slab_atom_Å": 0.14, "wavenumbers_cm-1": "649i 220 228 304 395 410 539 704 785 1494 1527 1844", "structure_Å": "Si1 0.00 0.00 1.74; H2 -0.03 1.65 1.86; H3 -1.46 -0.82 1.85; H4 1.29 -0.75 2.18; Rh(s) -1.41 -0.83 0.10; Rh(s) 1.45 -0.83 0.09; Rh(s) 0.01 1.64 0.10"}}, "notes": ["SiH3* has no energy, as it relaxed to 3 H* + Si*.", "Past the top further bonds part, to give 3 H* + Si*, so the path doesn't end at the equation's products, and any backward rate follows only from detailed balance."], "run_times": ["a search for a fragment's poses with the learned potential PET-MAD (68 atoms): 138 s on 16 vCPUs (AMD EPYC).", "a search for a step's saddles with the learned potential PET-MAD (68 atoms): 433 s on 16 vCPUs (AMD EPYC).", "rev-vdW-DF2 search for a saddle and its ends in our DFT code, with the learned potential PET-MAD choosing the steps, 2 runs (68 atoms): 193 to 1,119 s each on 16 vCPUs (AMD EPYC).", "rev-vdW-DF2 relaxation of a slab in our DFT code (64 atoms): 27 s on 16 vCPUs (AMD EPYC).", "rev-vdW-DF2 single point on a slab in our DFT code, with a search for lower electronic states, 3 runs (64 to 68 atoms): 21 to 254 s each on 16 vCPUs (AMD EPYC).", "r²SCAN+rVV10 single point on a slab in our DFT code, with a search for lower electronic states, 2 runs (64 to 68 atoms): 103 to 124 s each on 16 vCPUs (AMD EPYC).", "optB88-vdW single point on a slab in our DFT code, with a search for lower electronic states, 2 runs (64 to 68 atoms): 35 to 43 s each on 16 vCPUs (AMD EPYC).", "RPBE single point on a slab in our DFT code, with a search for lower electronic states, 2 runs (64 to 68 atoms): 26 to 47 s each on 16 vCPUs (AMD EPYC).", "searches for saddles and their ends with a learned potential, and not DFT (68 atoms): 20 s on one shared H100.", "rev-vdW-DF2 force constants of an adsorbate by finite differences in our DFT code (68 atoms): 202 s on 16 vCPUs (AMD EPYC)."]}